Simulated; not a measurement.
{"formula": "Rb2PaSb2S6", "space_group": "C2/m", "property": "effective masses", "method": {"name": "r²SCAN+rVV10 without spin–orbit coupling or phonons, as the bare bands' conductivity masses, averaged over each edge's carriers at 300 K", "program": "The DFT code and BoltzTraP2 26.3.1", "known_error": "We have no test on magnets or on bands as narrow as its holes', whose masses depend strongly on the functional, and whose real carriers often hop as small polarons."}, "notes": ["A carrier's mass is the harmonic mean over directions.", "The distance to the next band is the least at one k-point, among the states within 0.1 eV of the edge.", "A density-of-states mass is that of one band with both spins which would hold as many carriers.", "The moments are held in their order, which a real crystal may have lost at 300 K. Another order, even of nearly the same energy, can halve or double a heavy mass.", "Values are capped at 50 mₑ. A heavier mass is only rough, and the interpolation's noise can make it far too light.", "In reality an actinide's 5f bands are much changed by spin–orbit coupling and by correlation, which are left out, so the figures for any edge that is made of them are only a rough guide.", "Coordinates of k are in the reciprocal axes of the conventional cell.", "The remaining notes are on the crystal's structure and ground state.", "Few compounds of Pa have been made, so a missing competing phase is likelier than usual.", "A partly filled 5f shell has several states in r²SCAN, and a calculation can end in one that is up to 0.1 eV per atom above the lowest, with another gap and another ranking of the magnetic orders.", "r²SCAN puts the filled 5f levels of protactinium too high and the empty ones too low, so the real gap may be much wider than r²SCAN's.", "With spin–orbit coupling a gap in r²SCAN+rVV10 is usually too narrow, so it needn't be nearer the real one than the gap without.", "r²SCAN+rVV10 can choose the wrong magnetic order, or give one to a crystal that really has none."], "caution": "Some of these results are doubtful; see the notes after them.", "values": {"electron_mass_mₑ": 1.5, "electron_masses_by_direction_mₑ": {"at 2° from a": 0.82, "along b": 1.3, "at 2° from the normal to the ab plane": 19}, "electron_density_of_states_mass_mₑ": 2.4, "effective_density_of_conduction_states_at_300_K_per_cm3": 9.4e+19, "conduction_bottom_at": "Γ", "distance_to_the_next_conduction_band_of_its_spin_eV": 0.09, "distance_to_the_conduction_bottom_of_the_other_spin_eV": 0.02, "hole_mass_mₑ": "over 50", "hole_masses_by_direction_mₑ": {"along b": "over 50", "at 3° from a": "over 50", "at 3° from the normal to the ab plane": "over 50"}, "hole_density_of_states_mass_mₑ": 17, "effective_density_of_valence_states_at_300_K_per_cm3": 1.8e+21, "valence_top_at": "zone-boundary point k = (0, 1, 0)", "distance_to_the_next_valence_band_of_its_spin_eV": 1.22, "distance_to_the_valence_top_of_the_other_spin_eV": 1.29}, "structure": {"cell": {"a": 6.98, "b": 12.123, "c": 8.098, "beta": 107.2}, "sites": [["Rb", "4g", 0, 0.1688, 0], ["Pa", "2c", 0, 0, 0.5], ["Sb", "4h", 0, 0.3322, 0.5], ["S", "4i", 0.2635, 0, 0.3085], ["S", "8j", 0.2297, 0.1667, 0.6906]], "relaxed_in": "r²SCAN+rVV10", "starting_structure": "a calculated one from the Alexandria database"}, "ground_state": {"method": "r²SCAN+rVV10", "program": "dft", "energy_above_hull_meV_per_atom": 84, "magnetic_order": "ferromagnetic", "kind_of_order_is_decided_in_this_method": false}, "notes_on_the_results": {"notes": ["Holes, whose edge lies at the zone-boundary point k = (0, 1, 0): 88 mₑ along b, 110 at 3° from a and 840 at 3° from the normal to the ab plane, with a harmonic mean of 140. Their density-of-states mass, that of one band with both spins which would hold as many carriers as all their valleys do, is 17.3 mₑ. At the edge's own wavevector, the next band of its spin lies 1.53 eV lower. Among the states within 0.1 eV of the edge, that vertical distance falls to about 1.22 eV. The other spin's edge lies about 1.29 eV lower.", "The gap of these bands, 0.71 eV, is well under HSE06's, 1.99, so their edges may be other states than the real ones, or have other shapes.", "The remaining notes are on the crystal's structure and ground state.", "The ground state's moments on protactinium are the spins alone, without the orbital moments that spin–orbit coupling brings. The real moments on protactinium, and their order, may be quite different, or they may vanish.", "The magnetic order is undecided, since the lowest states are too close to rank with confidence."]}, "run_times": {"this_property": ["r²SCAN+rVV10 single point with band energies, 5 runs (11 atoms, 160 k-points, spin-polarised): from 34 s (bands at 55 k-points) to 50 s (bands at 320 k-points) on 16 vCPUs (Intel Xeon), summing to 3.6 min.", "BoltzTraP2, band interpolation and Boltzmann transport (11 atoms, 6 bands, 573 irreducible k-points): 6 s on 4 vCPUs (Intel Xeon).", "Together these used 59 vCPU-minutes."]}}